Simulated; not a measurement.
{"material": "amorphous Nb₇₆Ti₂₄ oxide", "family": "optical oxide films and glasses", "design": {"base": "Nb", "second": "Ti", "second_percent": 24, "third": null, "third_percent": 0, "fourth": null, "fourth_percent": 0}, "nominal_atomic_percent": {"Nb": 22.49, "O": 70.41, "Ti": 7.1}, "method": "One cell of this glass, which learned potentials quenched from the melt and DFT then relaxed. One cell's values scatter about the glass's. Springs kept the hot anions from pairing. So fast a quench leaves more disorder than a real glass has, and the composition may really crystallise or unmix. VASP then calculated the cells in r²SCAN+rVV10 at one k-point, without spin. A cell counts as relaxed if no force is over 0.15 eV/Å. A learned potential proposes how the ions follow a strain or a field, and directions in which it slides are pinned. That can leave one cell's modulus a fifth too high. The moduli are Voigt's averages, an upper bound. Neighbours are counted within 1.32 times the cation's usual distance to its three nearest anions, and their means are over the cations. The mean bond length averages each kind of bond's median. The formation energy is from the elements' crystals and molecules, whose runs had their own cutoff and k-meshes, with no correction. The electrons' responses are plain r²SCAN's. The spectrum is of independent electrons on a finer mesh, with the empty bands raised by HSE06's shift. Tauc's line is fitted where α is 30,000 to 200,000 per cm, and no gap is given where it ends well below the cells' lowest transitions. The index is at 633 nm, from ε∞ in a finite field, with that spectrum's dispersion.", "check_against_measurements": {"summary": "Against measurements on dense films and bulk glasses of oxides and oxynitrides, this method's mean error, and its root-mean-square error in a change, were: density 1% low and 5% (45 cases); Young's modulus 18% low and 21% (29 cases); index 1% high and 3% (34 cases); dielectric constant κ 3% low and 37% (76 cases); Tauc gap 13% low and 23% (31 cases, and 1 with no value). Over amorphous materials of all sorts, they were 1% high and 2% for 50 bond lengths, and 1% high and 13% for 53 coordination numbers. No formation energy or thermal conductivity was compared.", "properties": {"density": {"bar": "met", "least_change_taken_as_resolved": "12%"}, "Young's modulus": {"bar": "missed, with an error in a change of 21% (23% among films), against a bar of 11% and 64% for predicting no change", "least_change_taken_as_resolved": "26%"}, "refractive index": {"bar": "missed, with an error in a change of 4.1% among films, against a bar of 3.5% and 19% for predicting no change", "least_change_taken_as_resolved": "7%"}, "dielectric constant κ": {"bar": "missed, with an error in a change of 37% (45% among films), against a bar of 15% and 90% for predicting no change", "least_change_taken_as_resolved": "57%"}, "Tauc gap": {"bar": "missed, with an error in a change of 23%, against a bar of 9% and 39% for predicting no change", "least_change_taken_as_resolved": "26%"}, "mean bond length": {"bar": "missed, with an error in a change of 2.7% among films, against a bar of 2% and 22% for predicting no change", "least_change_taken_as_resolved": "4%"}, "mean coordination number": {"bar": "missed, with an error in a change of 13% (15% among films), against a bar of 10% and 69% for predicting no change", "least_change_taken_as_resolved": "17%"}}}, "atoms_in_the_cell": {"Nb": 22, "O": 69, "Ti": 7}, "density_g_per_cm3": 4.265, "youngs_modulus_gpa": 78.147, "mean_coordination": 5.655, "mean_bond_length_angstrom": 1.947, "formation_energy_ev_per_atom": -2.943, "static_dielectric_constant": 28.189, "refractive_index": 2.239, "tauc_gap_ev": 4.155, "bulk_modulus_gpa": 69.419, "shear_modulus_gpa": 29.773, "electronic_dielectric_constant": 4.739, "hse06_gap_between_levels_at_gamma_ev": 4.2, "failures": [], "structure_from_the_learned_potential": {"cubic_cell_side_angstrom": 11.068, "positions_angstrom": {"Nb": [[7.031, 1.366, 9.035], [2.572, 11.037, 5.896], [10.052, 4.972, 10.289], [6.272, 9.399, 7.063], [2.14, 6.633, 9.959], [4.537, 9.947, 10.149], [2.558, 6.173, 5.403], [6.465, 2.04, 2.237], [2.925, 10.323, 2.356], [0.023, 0.936, 3.185], [8.082, 10.39, 0.364], [0.593, 8.457, 7.118], [10.102, 2.693, 7.873], [2.133, 7.279, 2.058], [4.695, 3.674, 4.931], [7.121, 7.591, 2.214], [6.525, 6.265, 5.707], [5.526, 0.322, 4.745], [8.442, 3.251, 4.351], [4.919, 6.653, 0.122], [10.07, 5.395, 6.316], [2.342, 3.599, 7.225]], "O": [[5.608, 7.871, 6.226], [1.644, 10.181, 7.263], [3.937, 5.802, 9.478], [1.263, 7.551, 0.29], [5.992, 8.156, 0.585], [10.289, 7.089, 7.383], [9.978, 2.193, 4.086], [10.951, 8.774, 5.309], [1.127, 0.522, 4.761], [9.848, 4.727, 8.195], [6.848, 10.253, 5.268], [10.105, 10.478, 3.228], [5.955, 3.093, 0.757], [7.677, 3.656, 2.525], [6.412, 0.253, 7.745], [10.397, 2.875, 9.786], [0.522, 5.911, 5.409], [6.202, 5.471, 10.344], [8.397, 1.943, 7.814], [4.303, 3.809, 7.401], [1.729, 0.689, 2.246], [9.077, 7.757, 3.143], [3.75, 8.211, 10.454], [6.23, 11.038, 10.425], [0.968, 0.655, 10.346], [8.408, 4.161, 10.804], [3.17, 6.09, 0.814], [1.706, 7.714, 8.497], [10.613, 1.878, 1.515], [0.972, 5.24, 9.846], [6.105, 2.961, 9.111], [9.527, 4.927, 3.945], [5.772, 5.935, 1.703], [0.088, 1.174, 7.879], [3.601, 8.409, 2.289], [0.279, 7.029, 2.836], [5.442, 0.498, 2.844], [10.534, 9.338, 8.382], [9.502, 6.69, 9.888], [8.39, 6.303, 5.858], [9.019, 3.662, 6.116], [8.211, 6.173, 1.492], [2.304, 5.462, 7.243], [2.775, 3.794, 5.239], [2.332, 7.911, 5.861], [8.231, 9.046, 10.115], [6.611, 4.398, 5.009], [8.582, 0.953, 10.169], [4.844, 3.207, 3.223], [2.658, 1.518, 6.811], [4.483, 5.703, 5.338], [3.558, 10.765, 4.095], [5.063, 1.933, 5.626], [3.406, 10.982, 9.179], [5.464, 9.052, 8.709], [6.325, 5.599, 7.533], [7.926, 8.65, 7.482], [7.729, 0.993, 1.5], [2.135, 2.7, 8.901], [10.567, 5.126, 1.059], [4.455, 10.457, 6.229], [7.192, 1.797, 4.213], [3.851, 10.629, 0.8], [9.905, 10.552, 0.546], [0.418, 3.589, 6.709], [1.326, 9.167, 2.641], [2.525, 6.095, 3.494], [6.52, 7.244, 3.896], [7.578, 9.442, 1.935]], "Ti": [[10.404, 1.212, 10.953], [9.842, 5.99, 2.515], [5.337, 4.651, 8.66], [7.026, 4.601, 0.821], [9.165, 8.203, 8.782], [1.76, 0.901, 8.771], [10.63, 8.702, 3.551]]}}, "structure_relaxed_by_dft": {"cubic_cell_side_angstrom": 11.068, "positions_angstrom": {"Nb": [[7.015, 1.384, 9.054], [2.561, 11.014, 5.908], [10.062, 4.953, 10.273], [6.271, 9.403, 7.064], [2.142, 6.626, 9.96], [4.54, 9.939, 10.151], [2.568, 6.209, 5.437], [6.457, 2.018, 2.237], [2.95, 10.34, 2.365], [0.011, 0.941, 3.19], [8.062, 10.379, 0.349], [0.588, 8.457, 7.118], [10.091, 2.715, 7.854], [2.143, 7.286, 2.08], [4.697, 3.678, 4.94], [7.139, 7.583, 2.21], [6.508, 6.282, 5.702], [5.517, 0.335, 4.758], [8.402, 3.275, 4.35], [4.917, 6.652, 0.124], [10.068, 5.425, 6.322], [2.361, 3.594, 7.229]], "O": [[5.586, 7.879, 6.214], [1.617, 10.194, 7.308], [3.95, 5.8, 9.483], [1.254, 7.511, 0.314], [5.986, 8.156, 0.587], [10.281, 7.091, 7.401], [9.928, 2.175, 4.067], [10.945, 8.782, 5.31], [1.128, 0.467, 4.749], [9.802, 4.739, 8.196], [6.845, 10.265, 5.277], [10.114, 10.474, 3.181], [5.971, 3.063, 0.74], [7.66, 3.664, 2.524], [6.439, 0.24, 7.768], [10.407, 2.887, 9.77], [0.535, 5.965, 5.426], [6.211, 5.472, 10.348], [8.369, 1.99, 7.848], [4.303, 3.837, 7.395], [1.728, 0.67, 2.245], [9.087, 7.758, 3.101], [3.736, 8.203, 10.449], [6.223, 11.035, 10.447], [0.955, 0.615, 10.308], [8.417, 4.15, 10.815], [3.188, 6.09, 0.82], [1.685, 7.714, 8.506], [10.614, 1.853, 1.499], [0.978, 5.226, 9.818], [6.078, 2.979, 9.117], [9.537, 4.916, 3.923], [5.79, 5.932, 1.708], [0.079, 1.204, 7.845], [3.623, 8.421, 2.298], [0.293, 7.025, 2.858], [5.412, 0.489, 2.837], [10.508, 9.331, 8.386], [9.492, 6.678, 9.903], [8.399, 6.296, 5.839], [9.055, 3.649, 6.107], [8.222, 6.166, 1.475], [2.339, 5.491, 7.242], [2.783, 3.813, 5.244], [2.34, 7.965, 5.878], [8.203, 9.029, 10.115], [6.625, 4.382, 5.026], [8.559, 0.97, 10.188], [4.843, 3.207, 3.232], [2.636, 1.536, 6.76], [4.514, 5.71, 5.338], [3.569, 10.774, 4.127], [5.065, 1.939, 5.654], [3.422, 10.983, 9.165], [5.47, 9.045, 8.713], [6.346, 5.618, 7.54], [7.916, 8.621, 7.473], [7.734, 0.981, 1.527], [2.173, 2.671, 8.891], [10.592, 5.116, 1.051], [4.456, 10.466, 6.258], [7.173, 1.792, 4.222], [3.841, 10.626, 0.786], [9.901, 10.542, 0.509], [0.437, 3.671, 6.75], [1.342, 9.158, 2.638], [2.561, 6.121, 3.514], [6.548, 7.225, 3.899], [7.576, 9.439, 1.925]], "Ti": [[10.396, 1.193, 10.935], [9.858, 5.976, 2.488], [5.354, 4.672, 8.667], [7.027, 4.585, 0.822], [9.151, 8.185, 8.786], [1.761, 0.873, 8.755], [10.643, 8.7, 3.539]]}}, "run_times": ["melt and quench on the learned potential PET-MAD-S 1.6 (with VASP's single points, to correct its pressure), 6 runs (98 atoms): 7,742 to 8,270 s each on 4 vCPUs (Intel Xeon).", "r²SCAN+rVV10 relaxation in VASP, 6 runs (98 atoms): 530 to 6,236 s each on 16 vCPUs (AMD EPYC, Intel Xeon).", "r²SCAN response to a field in VASP, 4 runs (98 atoms): 1,900 to 4,990 s each on 16 vCPUs (AMD EPYC, Intel Xeon).", "r²SCAN response to a field in VASP (again, by damped steps, as the Born charges had missed their sum rule), 3 runs (98 atoms): 5,955 to 6,965 s each on 16 vCPUs (AMD EPYC).", "r²SCAN+rVV10 force constants in VASP, 4 runs (98 atoms): 701 to 1,407 s each on 16 vCPUs (AMD EPYC).", "r²SCAN+rVV10 elastic constants in VASP, 6 runs (98 atoms): 934 to 2,077 s each on 16 vCPUs (AMD EPYC, Intel Xeon).", "HSE06 levels in VASP, 4 runs (98 atoms): 229 to 352 s each on 16 vCPUs (AMD EPYC, Intel Xeon).", "r²SCAN optical spectrum in VASP, 4 runs (98 atoms): 582 to 1,031 s each on 16 vCPUs (AMD EPYC, Intel Xeon)."]}